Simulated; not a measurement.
{"formula": "CrPO4", "space_group": "Cmcm", "property": "Raman spectrum", "method": {"name": "harmonic modes at Γ, from force constants by displacements in r²SCAN+U, and Raman tensors by perturbation theory in PBEsol, with Placzek's formula for a powder's areas at 532 nm and 300 K, off resonance", "program": "The DFT code, with our own scripts for the modes, their symmetries and their areas", "known_error": "In our tests on 11 magnets with a gap, ten of them with a U, half of 62 measured Raman lines were met within 1.2%, and nine in ten within 3.8%."}, "notes": ["Strongest means of largest area. Widths aren't calculated, and a narrow line may stand taller.", "At third order the DFT code takes a magnet only in a GGA without a U, whose gap is usually far too narrow, and the response may then be several times too large. So the lines' areas, the permittivity and any longitudinal frequency are unsettled, and nothing that rests on them counts as a value.", "Only a few kinds of bond are examined in naming a mode's motion, so it may also stretch others.", "Scattering by magnons is left out.", "The remaining notes are on the crystal's structure and ground state.", "In our tests on oxides, the gap in r²SCAN with a U missed measured ones by 0.5 eV on average, and was about as often too wide as too narrow.", "r²SCAN+U can choose the wrong magnetic order, or give one to a crystal that really has none."], "caution": "Some of these results are doubtful; see the notes after them.", "structure": {"cell": {"a": 5.184, "b": 7.79, "c": 6.134}, "sites": [["Cr", "4a", 0, 0, 0], ["P", "4c", 0, 0.3496, 0.25], ["O", "8f", 0, 0.2459, 0.0429], ["O", "8g", 0.2454, 0.4697, 0.25]], "relaxed_in": "r²SCAN+U (U = 1 eV on Cr)", "starting_structure": "a calculated one from the Materials Project"}, "values": {"lines_allowed_by_symmetry": 15, "strongest_line_cm-1": null, "strongest_line_percent_of_area": null, "strongest_line_efficiency_1e-9_per_cm_per_sr": null, "total_efficiency_1e-9_per_cm_per_sr": null, "lines": [{"frequency_cm-1": 199, "symmetry": "B3g", "area_percent_of_strongest": null, "kinetic_energy_and_motion": "O 68%, P 32%; shifts PO₄ groups"}, {"frequency_cm-1": 257, "symmetry": "B1g", "area_percent_of_strongest": null, "kinetic_energy_and_motion": "O 100%; turns PO₄ groups"}, {"frequency_cm-1": 304, "symmetry": "Ag", "area_percent_of_strongest": null, "kinetic_energy_and_motion": "O 70%, P 30%; shifts PO₄ groups"}, {"frequency_cm-1": 308, "symmetry": "B1g", "area_percent_of_strongest": null, "kinetic_energy_and_motion": "O 63%, P 37%; shifts PO₄ groups"}, {"frequency_cm-1": 378, "symmetry": "B2g", "area_percent_of_strongest": null, "kinetic_energy_and_motion": "O 100%; turns PO₄ groups"}, {"frequency_cm-1": 442, "symmetry": "B3g", "area_percent_of_strongest": null, "kinetic_energy_and_motion": "O 88%; turns PO₄ groups"}, {"frequency_cm-1": 463, "symmetry": "Ag", "area_percent_of_strongest": null, "kinetic_energy_and_motion": "O 96%; bends PO₄ groups"}, {"frequency_cm-1": 504, "symmetry": "B2g", "area_percent_of_strongest": null, "kinetic_energy_and_motion": "O 100%; bends PO₄ groups"}, {"frequency_cm-1": 549, "symmetry": "B1g", "area_percent_of_strongest": null, "kinetic_energy_and_motion": "O 73%, P 27%; bends PO₄ groups"}, {"frequency_cm-1": 554, "symmetry": "Ag", "area_percent_of_strongest": null, "kinetic_energy_and_motion": "O 71%, P 29%; bends PO₄ groups"}, {"frequency_cm-1": 682, "symmetry": "B3g", "area_percent_of_strongest": null, "kinetic_energy_and_motion": "O 85%; bends PO₄ groups"}, {"frequency_cm-1": 883, "symmetry": "B1g", "area_percent_of_strongest": null, "kinetic_energy_and_motion": "O 65%, P 35%; stretches P–O antisymmetrically"}, {"frequency_cm-1": 933, "symmetry": "Ag", "area_percent_of_strongest": null, "kinetic_energy_and_motion": "O 85%, P 15%; stretches P–O"}, {"frequency_cm-1": 1080, "symmetry": "Ag", "area_percent_of_strongest": null, "kinetic_energy_and_motion": "O 78%, P 22%; stretches P–O"}, {"frequency_cm-1": 1201, "symmetry": "B3g", "area_percent_of_strongest": null, "kinetic_energy_and_motion": "O 58%, P 42%; stretches P–O antisymmetrically"}], "optical_modes_by_where_symmetry_allows_them": {"Raman": "5Ag + 4B1g + 2B2g + 4B3g", "infrared": "5B1u + 6B2u + 4B3u", "neither Raman nor infrared": "3Au"}, "mean_electronic_permittivity_in_PBEsol": null}, "ground_state": {"method": "r²SCAN+U", "program": "dft", "energy_above_hull_meV_per_atom": 0, "magnetic_order": "antiferromagnetic"}, "notes_on_the_results": {"notes": ["By the unsettled areas, the line of largest area, at 1201 cm⁻¹ and of symmetry B3g, has an efficiency of 157 × 10⁻⁹ per cm and steradian, and 27% of the area of all the lines. Together, they have 580 × 10⁻⁹ per cm and steradian.", "The line at 1080 cm⁻¹ is 83% as strong as the strongest, so a small error could make them change places.", "In the vibration at 1201 cm⁻¹, with the largest move of an atom taken as 0.1 Å, the first-order changes of length include −0.17 to +0.17 Å for P–O (1.51 to 1.58 Å long, and changing most at 1.51) and −0.07 to +0.07 Å for Cr–O (1.93 to 2.04 Å long, and changing most at 1.93).", "For the three strongest lines by the unsettled areas, the sites with at least 15% of the kinetic energy are: O1 (57%) and P (42%) in the B3g line at 1201 cm⁻¹; O1 (77%) and P (22%) in the Ag line at 1080 cm⁻¹; O2 (81%) and P (15%) in the Ag line at 933 cm⁻¹. An element's sites are numbered in the structure's order.", "With a least direct gap of only 1.43 eV in PBEsol, the Raman strengths are rough, and in our test a gap of 1.2 eV gave ZnO the wrong strongest line. They grow fast as a gap narrows, so any error in the gap shows in them, and a laser of 2.33 eV that is near the real gap, or above it, gives other strengths, by resonance.", "A separate calculation of its harmonic spectrum, by frozen waves, found no imaginary mode at its own wavevectors."]}, "run_times": {"this_property": ["r²SCAN+U finite-difference Γ-point phonons with their ground state (12 atoms, 144 k-points, spin-polarised): 2.1 min on 16 vCPUs (AMD EPYC).", "PBEsol single point, 2 runs (12 atoms, spin-polarised): 7 s (72 k-points) and 17 s (320 k-points) on 4 vCPUs (AMD EPYC).", "PBEsol DFPT Raman tensors and χ⁽²⁾ with their ground state (12 atoms, 100 k-points, 144-point k-mesh for the field's response in a reduced basis, spin-polarised): 7.5 min on 16 vCPUs (AMD EPYC).", "PBEsol single point with band energies, 4 runs (12 atoms, 320 k-points, spin-polarised): from 8 s (bands at 61 k-points) to 12 s (bands at 162 k-points) on 16 vCPUs (AMD EPYC), summing to 39 s.", "Together these used 2.8 vCPU-hours."]}}